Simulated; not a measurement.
{"series": "one dangling bond's passivants (at H101, a dangling bond on As, backed by three Ga) in a stack of HfO₂ on GaAs(110), by the passivant", "what_changes": "the passivant", "about": "These values are gathered from the members' own records, and the series may have further members that aren't given here. A pair of members is compared in the methods that have both. The methods disagree on it if two put it in opposite orders, each by more than any stated margin, and it's otherwise too close to tell if one is within that margin. Signs are counted likewise. A percentage is null where the mean size is within the margin. Agreement between methods doesn't show that they're right.", "quantities": [{"quantity": "the binding energy against the free atoms or radicals, in eV, with the Fermi level at mid-gap in GaAs", "methods_and_checks": ["Plane-wave PAW DFT, with waves that fade out about a cutoff of 510 eV and end at 561, the one k-point (¼, ¼, ¼) and 0.01 eV of Gaussian smearing. The meta-GGA r²SCAN and the screened hybrid HSE06 each relaxed all the atoms, at a fixed lattice. The learned potential PET-MAD proposed the forms. Each defect is in its lowest held charge, and a group such as OH is whole unless a note says otherwise. A layer's band edges are calculated apart, in the same functional on a k-mesh, and lined up by the potential at its inner atoms. They are the bulk material's, and lack a thin layer's confinement, though a monolayer's are those of the lone sheet. A crystal's have r²SCAN's shift from spin–orbit coupling, which nothing else has, and a glass's lie in the tails of its bands. Against 10 measured activation energies of H₂'s reaction with dangling bonds and of the H's loss, with zero-point terms, HSE06 was 0.35 eV off on average (16% of their size). That missed our marks, but beat predicting no change between like cases. The others' mean misses were: HISS 0.36 eV (17%), r²SCAN 0.39 eV (18%). At the Si and Ge of a channel, its barriers counted from H₂ in the gas were on average 0.33 eV too low (21%), and its energies to free an H atom 0.48 eV too high (18%). Some of the measured barriers count from H₂ dissolved in the oxide, which could move that first error by 0.1 eV (6%) either way. Those are all in Si, SiGe, SiC or SiO₂, and no other material's, passivant's or step's energy was checked. r²SCAN's anharmonic X–H stretches were on average 2.6% from 12 measured ones, some of them on free surfaces. That failed our check, as it did no better between like cases than predicting no change. Against 10 measured levels of dangling bonds at Si and SiC under SiO₂, HSE06 was 0.58 eV off on average (28% of the gap). That failed our check, as it did no better between like cases than predicting no change. On Si its +1/0 levels were on average 0.31 eV too low (28%), and its 0/−1 levels 0.13 eV too high (12%). On SiC those of a C adatom over a second-layer C, which may not be the measured centre, were 2.01 eV too high (62%). Against 46 measured levels of main-group defects in bulk crystals, placed in the middle of such stacks' channels, HSE06 gave a value for 43, and was 0.13 eV off on average (7% of the gap). That missed our marks, but beat predicting no change between like cases. Against 24 measured levels of transition metals placed likewise, HSE06 was 0.18 eV off on average (13% of the gap). That passed our check. Against 9 measured levels in insulators, which are less surely assigned, HSE06 gave a value for 7, and was 0.54 eV off on average (8% of the insulator's calculated gap), mostly too low. That missed our marks, but beat predicting no change between like cases. Against 36 measured valence offsets at insulators, HSE06 was 0.73 eV off on average (36% of their size), mostly too low. That missed our marks, but beat predicting no change between like cases. HSE06's isotropic hyperfine couplings were a median of 22% from 9 measured ones. That missed our marks, but beat predicting no change between like cases. For HfO₂ on GaAs(110), the HSE06 barrier for holes from GaAs into amorphous HfO₂, as a mean over its interfaces, is 0.92 eV (38%) over the median of 3 laboratories' measurements, which span 0.8 eV. For HfO₂ on GaAs(110), the HSE06 barrier for electrons from the valence edge of GaAs into amorphous HfO₂, as a mean over its interfaces, is 1.04 eV (32%) under one laboratory's measurement. On HfO₂ on GaAs(110): Its faces' As was allowed to bond to the film's metal but not to O, which sets a large dipole. One As atom there is threefold. In HSE06 the film's bands, and probably its defects' levels with them, lie 1.1 eV lower against the channel than on a cation-terminated (001) face, and the barrier for electrons is 1.0 eV in place of 2.1."], "members": [{"member": "F", "note": "At mid-gap HSE06 has the charge −1 when bare, and −2 with the passivant. The stack was built round an H atom at this site, so a larger passivant may have less room than one that was there as the insulator grew. In HSE06 the passivant isn't only a cap, as it also bonds to other atoms: in charge 0, Hf131. Such a charge's energies aren't those of one bond. In HSE06's charge −1 the passivant has left the defect's own atoms, and bonds to Ga85 and Hf131. In HSE06's charge −2 the passivant has left the defect's own atoms, and bonds to Hf172 and Hf182. With the passivant: In HSE06's charge −1 and −2 every held start rebonded, so that the defect left the site at which it was made, or spread into the glass. A level to a charge that stayed includes that rearrangement, which needn't be undone when the carrier returns.", "HSE06": 4.69, "HISS": 4.81, "r²SCAN": 5.09}, {"member": "H", "note": "At mid-gap HSE06 has the charge −1 when bare, and 0 with the passivant.", "HSE06": 1.77, "HISS": 1.78, "r²SCAN": 1.82}], "agreement": {"margin": 0.05, "all methods": {"on_each_member's_sign": {"agree": 2, "disagree": 0}, "on_each_pair's_order": {"agree": 1, "disagree": 0}}, "HISS against HSE06": {"on_each_member's_sign": {"agree": 2, "disagree": 0}, "on_each_pair's_order": {"agree": 1, "disagree": 0}, "mean_difference": 0.065, "mean_absolute_difference_as_percent_of_the_mean_size": 2.0, "mean_absolute_difference_in_changes_between_members_as_percent_of_their_mean_size": 3.8}, "r²SCAN against HSE06": {"on_each_member's_sign": {"agree": 2, "disagree": 0}, "on_each_pair's_order": {"agree": 1, "disagree": 0}, "mean_difference": 0.225, "mean_absolute_difference_as_percent_of_the_mean_size": 7.0, "mean_absolute_difference_in_changes_between_members_as_percent_of_their_mean_size": 12.0}}}, {"quantity": "the energy that passivation takes up, in eV, with atoms exchanged with their elements and the Fermi level at mid-gap in GaAs", "methods_and_checks": ["Plane-wave PAW DFT, with waves that fade out about a cutoff of 510 eV and end at 561, the one k-point (¼, ¼, ¼) and 0.01 eV of Gaussian smearing. The meta-GGA r²SCAN and the screened hybrid HSE06 each relaxed all the atoms, at a fixed lattice. The learned potential PET-MAD proposed the forms. Each defect is in its lowest held charge, and a group such as OH is whole unless a note says otherwise. A layer's band edges are calculated apart, in the same functional on a k-mesh, and lined up by the potential at its inner atoms. They are the bulk material's, and lack a thin layer's confinement, though a monolayer's are those of the lone sheet. A crystal's have r²SCAN's shift from spin–orbit coupling, which nothing else has, and a glass's lie in the tails of its bands. Against 10 measured activation energies of H₂'s reaction with dangling bonds and of the H's loss, with zero-point terms, HSE06 was 0.35 eV off on average (16% of their size). That missed our marks, but beat predicting no change between like cases. The others' mean misses were: HISS 0.36 eV (17%), r²SCAN 0.39 eV (18%). At the Si and Ge of a channel, its barriers counted from H₂ in the gas were on average 0.33 eV too low (21%), and its energies to free an H atom 0.48 eV too high (18%). Some of the measured barriers count from H₂ dissolved in the oxide, which could move that first error by 0.1 eV (6%) either way. Those are all in Si, SiGe, SiC or SiO₂, and no other material's, passivant's or step's energy was checked. r²SCAN's anharmonic X–H stretches were on average 2.6% from 12 measured ones, some of them on free surfaces. That failed our check, as it did no better between like cases than predicting no change. Against 10 measured levels of dangling bonds at Si and SiC under SiO₂, HSE06 was 0.58 eV off on average (28% of the gap). That failed our check, as it did no better between like cases than predicting no change. On Si its +1/0 levels were on average 0.31 eV too low (28%), and its 0/−1 levels 0.13 eV too high (12%). On SiC those of a C adatom over a second-layer C, which may not be the measured centre, were 2.01 eV too high (62%). Against 46 measured levels of main-group defects in bulk crystals, placed in the middle of such stacks' channels, HSE06 gave a value for 43, and was 0.13 eV off on average (7% of the gap). That missed our marks, but beat predicting no change between like cases. Against 24 measured levels of transition metals placed likewise, HSE06 was 0.18 eV off on average (13% of the gap). That passed our check. Against 9 measured levels in insulators, which are less surely assigned, HSE06 gave a value for 7, and was 0.54 eV off on average (8% of the insulator's calculated gap), mostly too low. That missed our marks, but beat predicting no change between like cases. Against 36 measured valence offsets at insulators, HSE06 was 0.73 eV off on average (36% of their size), mostly too low. That missed our marks, but beat predicting no change between like cases. HSE06's isotropic hyperfine couplings were a median of 22% from 9 measured ones. That missed our marks, but beat predicting no change between like cases. For HfO₂ on GaAs(110), the HSE06 barrier for holes from GaAs into amorphous HfO₂, as a mean over its interfaces, is 0.92 eV (38%) over the median of 3 laboratories' measurements, which span 0.8 eV. For HfO₂ on GaAs(110), the HSE06 barrier for electrons from the valence edge of GaAs into amorphous HfO₂, as a mean over its interfaces, is 1.04 eV (32%) under one laboratory's measurement. On HfO₂ on GaAs(110): Its faces' As was allowed to bond to the film's metal but not to O, which sets a large dipole. One As atom there is threefold. In HSE06 the film's bands, and probably its defects' levels with them, lie 1.1 eV lower against the channel than on a cation-terminated (001) face, and the barrier for electrons is 1.0 eV in place of 2.1."], "members": [{"member": "F", "note": "At mid-gap HSE06 has the charge −1 when bare, and −2 with the passivant. The stack was built round an H atom at this site, so a larger passivant may have less room than one that was there as the insulator grew. In HSE06 the passivant isn't only a cap, as it also bonds to other atoms: in charge 0, Hf131. Such a charge's energies aren't those of one bond. In HSE06's charge −1 the passivant has left the defect's own atoms, and bonds to Ga85 and Hf131. In HSE06's charge −2 the passivant has left the defect's own atoms, and bonds to Hf172 and Hf182. With the passivant: In HSE06's charge −1 and −2 every held start rebonded, so that the defect left the site at which it was made, or spread into the glass. A level to a charge that stayed includes that rearrangement, which needn't be undone when the carrier returns.", "HSE06": -3.92, "HISS": -4.16, "r²SCAN": -4.23}, {"member": "H", "note": "At mid-gap HSE06 has the charge −1 when bare, and 0 with the passivant.", "HSE06": 0.5, "HISS": 0.48, "r²SCAN": 0.52}], "agreement": {"margin": 0.05, "all methods": {"on_each_member's_sign": {"agree": 2, "disagree": 0}, "on_each_pair's_order": {"agree": 1, "disagree": 0}}, "HISS against HSE06": {"on_each_member's_sign": {"agree": 2, "disagree": 0}, "on_each_pair's_order": {"agree": 1, "disagree": 0}, "mean_difference": -0.13, "mean_absolute_difference_as_percent_of_the_mean_size": 5.9, "mean_absolute_difference_in_changes_between_members_as_percent_of_their_mean_size": 5.0}, "r²SCAN against HSE06": {"on_each_member's_sign": {"agree": 2, "disagree": 0}, "on_each_pair's_order": {"agree": 1, "disagree": 0}, "mean_difference": -0.145, "mean_absolute_difference_as_percent_of_the_mean_size": 7.5, "mean_absolute_difference_in_changes_between_members_as_percent_of_their_mean_size": 7.5}}}]}